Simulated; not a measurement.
{"series": "The residual resistivity of RuSi (CsCl type) with O between the sites", "what_changes": "their number", "about": "These values are gathered from the members' own records, and the series may have further members that aren't given here. A pair of members is compared in the methods that have both. The methods disagree on it if two put it in opposite orders, each by more than any stated margin, and it's otherwise too close to tell if one is within that margin. Signs are counted likewise. A percentage is null where the mean size is within the margin. Agreement between methods doesn't show that they're right.", "quantities": [{"quantity": "the residual resistivity, in µΩ·cm", "methods_and_checks": ["The Kubo–Greenwood formula on plane-wave DFT in VASP, with our own extrapolation from an added scattering rate η to none, in three random supercells of about 200 sites, with their atoms at rest after relaxations by a learned potential and then PBEsol. That potential alone chose the place between the sites. The cells' scatter leaves a value unsure by several per cent or more, in all the methods alike, so close members' order is unsure. We didn't calculate whether a crystal would hold so much disorder. We compared about 680 of our results with about 3 defects for each 100 sites, in PBEsol, with the dilute limit by another method and program, which they needn't match exactly. In hosts with ample carriers, about 530 defects with no spin gave a median of 0.99 times that limit, with four fifths between 0.78 and 1.22 times, and all between 0.3 and 2.5. Another 70 weak scatterers, whose limit is under 5 µΩ·cm, gave 0.8 to 2.3 times, and 34 that were run with spin 0.2 to 1.9. In semimetals and other hosts with few carriers, 46 gave 0.1 to 3.3 times. That leaves out the cases that we call unresolved and ten whose guests lay in another place, and no larger amount was compared. The functionals share these errors, so their spread is no bound on them. This method narrowly passed its lab check on crystals. r²SCAN (or PBEsol, for three with moments) was off by a factor of 1.32 on average, where our limit for passing is 1.35, against the measured residual resistivities of 21 crystals with 2 to 26% of vacancies or solutes. It gave 0.6 to 1.3 times the measured value, but 3.5 times for one nitride whose perfect crystal is unstable. It put in the right order all ten pairs that differ only in amount, and whose measured values differ by over 20%. None had interstitials or exchanged atoms, and none was of NiAl, TiN, Ru, Mo, Rh or Ir."], "members": [{"member": "2.8 for each 100 of all its sites", "r²SCAN": 60.5, "PBEsol": 53.1, "LDA": 51.3}, {"member": "6.1 for each 100 of all its sites", "r²SCAN": 162.0, "PBEsol": 154.0, "LDA": 151.0}, {"member": "11.8 for each 100 of all its sites", "note": "Above about 300 µΩ·cm, localisation and the functionals' too small gaps matter, so the true value may be far higher. In the relaxation up to 15 of a cell's atoms on sites moved by over 0.6 Å, so many of its defects may have changed their form, and the name says only how they began. A cell changed its shape by 3%, which a film's surroundings might not allow.", "r²SCAN": 399.0, "PBEsol": 357.0, "LDA": 351.0}], "agreement": {"margin": 2.0, "all methods": {"on_each_member's_sign": {"agree": 3, "disagree": 0}, "on_each_pair's_order": {"agree": 3, "disagree": 0}}, "PBEsol against r²SCAN": {"on_each_member's_sign": {"agree": 3, "disagree": 0}, "on_each_pair's_order": {"agree": 3, "disagree": 0}, "mean_difference": -19.1, "mean_absolute_difference_as_percent_of_the_mean_size": 9.2, "mean_absolute_difference_in_changes_between_members_as_percent_of_their_mean_size": 10.2}, "LDA against r²SCAN": {"on_each_member's_sign": {"agree": 3, "disagree": 0}, "on_each_pair's_order": {"agree": 3, "disagree": 0}, "mean_difference": -22.7, "mean_absolute_difference_as_percent_of_the_mean_size": 11.0, "mean_absolute_difference_in_changes_between_members_as_percent_of_their_mean_size": 11.5}}}]}